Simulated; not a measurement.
{"title": "A matched pair for the selective deposition of Mo: MoCl₅, with benzaldehyde as the inhibitor, on Mo(110) and on Si₃N₄", "precursor": "MoCl₅ [molybdenum pentachloride]", "inhibitor": "benzaldehyde", "co-reactant": "H₂ [hydrogen]", "series": ["Selective deposition: MoCl₅ [molybdenum pentachloride], after each inhibitor, on two surfaces. The first is bare Mo(110), and the second is amorphous Si₃N₄ with 4.3 NH₂ and 4.3 NH per nm²"], "method": "Plane-wave PAW DFT, on periodic slabs. Learned potentials quenched any glass and proposed the poses and paths, and r²SCAN+rVV10 refined the lowest, so it gives the structures, bond lengths and charges. The other functionals' energies are single points on those structures, with hybrids only where the slab has a gap. A lower pose or path may exist, and only a few sorts of first reaction were searched. On a layer those were up to three sorts at what is left of the surface, and one attack on the inhibitor.", "known_errors": "Such calculations failed our test of whether they predict a measured selectivity. A kinetic rule, which we fixed beforehand, turned their energies into a call of growth on one surface, on the other, or with no selectivity. It was right for 22 of 50 published cases (44%), where always saying “no selectivity” is right for 25. Of the 25 selective cases it got 6 and had 3 backwards, and it called 9 of the other 25 selective. Where all the functionals agreed it was right for 19 of 38. On 24 further cases it got 11, as does that same guess. This tests the slabs, the energies and that rule together, and says nothing of any one energy's accuracy. The simpler comparisons of rates that are given here weren't tested themselves, and neither they nor the methods' agreement should be read as a forecast of whether or where a film grows. Each surface is one small, ideal patch, which is taken to stay as it is. A rate is that of the most reactive site that was found, however scarce, so a face with few such sites can seem as reactive as one with many. Steps, grain boundaries, dirt, later reactions, the precursor's decomposition in the gas and the growth of nuclei are left out, so a ratio of first steps' rates isn't a film's selectivity. This method's transition states missed our check against measurements: r²SCAN+rVV10 put 18 of 19, mostly of small molecules on silicon and metals, lower against the gas than experiments do, and was off by 0.38 eV on average (76% of their mean size, or 3.7 decades in a rate at 250 °C), and rev-vdW-DF2 by 0.30 eV (59%). A second check judged r²SCAN+rVV10's mean errors by pass marks that we fixed beforehand. Its measurements are mostly of small molecules, and its desorptions mostly of weakly bound ones, near 200 K. The 55 free-energy barriers to desorption from metals were 22% off, mostly too high, which passes, but is no better than guessing one value for all (rev-vdW-DF2 was 30% off, mostly too low, and misses). Without Au and Ag r²SCAN+rVV10's error is 32%, which would miss. The 31 on bare oxides and graphite were 18% off, which passes (rev-vdW-DF2 was 29% off, and misses). The 20 prefactors of desorption were 1.5 decades off, mostly too high, which only just passes, but is no better than guessing one value for all. The 16 free-energy barriers to a first reaction on metals were 26% off, mostly too low, which misses (rev-vdW-DF2 was 26% off, mostly too low, and misses). The 14 free-energy barriers to a layer's decomposition on metals were 51% off, mostly too high, which misses, and is no better than guessing one value for all (rev-vdW-DF2 was 50% off, and misses). The worst was four times too high, in a perfect layer that left its fragments no free site, and 3 more layers gave no value. The 10 chances that a precursor reacts at a collision were 4.2 decades off, too high in 8, which misses, and is no better than guessing one value for all (rev-vdW-DF2 was 4.0 decades off, too high in 8, and misses). About half of those references are our estimates from the dose that saturates a face, whereas the calculation is for its best site. The 12 chances that H₂ or CH₄ reacts at a collision with a metal were 1.6 decades off, too high in 12, which passes (rev-vdW-DF2 was 1.0 decades off, too high in 10, and passes). The 43 full layers' densities were 27% off, which misses. On metals the outcome was right for 42 of 43 molecules that react on heating, and 18 of 27 that leave whole, which misses. Another 5 of its slowest cases hadn't ended. No rate was checked for a precursor of Mo, Ru or Hf, on a native oxide, or for any precursor on a layer. The Si₃N₄ slab isn't in its lowest form. The values here count from the slab as it was prepared, unless they say otherwise.", "definitions": "Energies are electronic ones, in eV, with no zero-point term. A binding energy, a top and a reaction energy count from the surface and the molecule apart, and are negative where they lie lower. A reaction's top is its highest saddle, or what stands in for one, and its products may lie higher still. Its barrier is that top above the whole molecule's bound state, as it's given. No barrier was searched between that state and the gas or a path's start, so the desorption barrier is taken as the binding's size. A reaction's values are those of the site where its path was followed, and its product may lie lower at another. A table of the fastest reaction's rates takes each method's own fastest at each temperature. But on a layer each reaction's way in from the gas was followed too, and gives the top where it's the harder step. A layer's loss counts from the intact layer, with any co-reactant apart. It's that of one of the better-held molecules, so a weaker one may go sooner, and the last ones later. A method that has no value for it is given r²SCAN+rVV10's in the fates. Those and the uptakes are a freshly dosed layer's, before any co-reactant. A star marks what is bound to the surface, and ·H a molecule or ligand that has taken up a hydrogen.", "rates": {"about": "Rates are by transition-state theory, from each named method's energies on r²SCAN+rVV10's structures, with a value for each temperature. The spread is the range of the methods' logarithms. rev-vdW-DF2 and optB88-vdW are close kin, so their agreement shows little. Gases are ideal, with their translation, rigid rotation, symmetry number and spin. Calculated vibrations are r²SCAN+rVV10's harmonic ones, of the whole molecule and of the surface's light atoms that it engages. A small imaginary one counts as real, and any under 50 cm⁻¹ is raised to that. Vibrations from the clean face are r²SCAN+rVV10's harmonic ones for the same sort of state without the inhibitor, so they leave out any entropy that crowding takes. Estimated vibrations come from a rule of ours, which turns a gas's rigid motions into soft vibrations and is fitted to calculated ones, so their prefactors are only typical ones. On 919 calculated states, most of them outside that fit, it misses the free energy's thermal part by 12% on average (about 13-fold in a rate at 280 °C), and by far more with bulky ligands, so it's shifted to match a like calculated state where there is one. Every site is taken to cover 0.2 nm², to match the calculated one, to ignore its neighbours and to trap each molecule that strikes it while it's empty. Desorption follows from that by detailed balance. “At once” marks a constant over kT/h, about 10¹³ s⁻¹, where this theory fails and no spread is given. A reaction's rate is how fast an unreacted site is converted for good, if that were its only reaction. A product can fall back until its by-product leaves, or until a further step uses it up, which is assumed to take a second. Only the time that a site spends unreacted is counted, so a rate can exceed that step's. A reaction with no barrier, whose product lies below the bound molecule, is taken straight from the gas, with no wait as that molecule, so its rate is an upper limit. A layer's group that leaves as a molecule counts as lost only once it's in the gas. An H atom that splits off an arriving molecule on a metal is assumed not to return. The rate includes the wait for a molecule, so it can't exceed the collisions, and methods that all reach that limit may still differ on the barrier. Tunnelling, other conformers and a weakly bound molecule's free gliding are left out, so the spread isn't the whole error. These are single steps on an ideal face, and not rates of growth.", "celsius": [250, 400, 550], "pressures_Pa": {"inhibitor": 100, "co-reactant": 100}}, "surfaces": {"Mo(110)": {"is": "bare Mo(110)", "work_function_eV": {"r²SCAN+rVV10": 4.74}}, "Si₃N₄": {"is": "amorphous Si₃N₄ with 4.3 NH₂ and 4.3 NH per nm²", "note": "This is one patch of 1.2 nm² of one glass, whose sites differ from each other and from other patches'. Its top has tetrahedra that share an edge, which may be unusually reactive.", "slab's_band_edges_from_the_vacuum_eV": {"r²SCAN+rVV10": {"highest_filled": -4.53, "lowest_empty": -0.76}, "HSE06-D3(BJ)": {"highest_filled": -5.15, "lowest_empty": -0.75}}}}, "precursor_on_the_clean_surfaces": {"Mo(110)": {"cell": "1.12 nm², 64 atoms before the gas, 3×3 k-points and 510 eV", "doubts": ["Some of these results are doubtful; see the notes after them."], "whole_molecule": {"held_by": "4 bonds between its Mo and the face's Mo and 8 bonds between its Cl and the face's Mo", "shortest_distances_Å": {"its Mo to the face's Mo": 2.58, "its Cl to the face's Mo": 2.41}, "its_most_stretched_bond": "Mo–Cl, by 16%", "bader_charge_of_the_bound_molecule_e": -1.8, "binding_energy_eV": {"r²SCAN+rVV10": -6.78, "rev-vdW-DF2": -6.31, "optB88-vdW": -6.23, "spread": "0.55 eV (8%)"}, "vibrations": "calculated", "desorption": {"log10_prefactor_per_second_at_400_C": 17.4, "log10_rate_constant_per_second": {"r²SCAN+rVV10": [-46.6, -32.3, -23.3], "rev-vdW-DF2": [-42.0, -28.8, -20.4], "optB88-vdW": [-41.3, -28.2, -19.9], "spread": [5.3, 4.1, 3.4]}}}, "fastest_reaction_by_r²SCAN+rVV10_at_400_C": {"equation": "MoCl₅ → MoCl₄* + Cl*", "doubts": ["Some of these results are doubtful; see the notes after them."], "sort": "scission of its Mo–Cl bond", "bader_charge_of_the_gas's_atoms_at_its_end_e": -2.19, "reaction_energy_eV": {"r²SCAN+rVV10": -7.56, "rev-vdW-DF2": -6.98, "optB88-vdW": -6.85, "spread": "0.71 eV (9%)"}, "vibrations": "calculated", "notes_on_the_results": {"doubts": ["No barrier was found on the path to its product, so its rate is an upper limit."]}}, "notes_on_the_results": {"doubts": ["The search for poses also met a reacted state (MoCl₅ → MoCl₃* + Cl* + Cl*) at about -7.7 eV in r²SCAN+rVV10, below the bound molecule and every product on the surface that is given. No path to it is given, so the molecule may be held more firmly than these values and rates suggest."]}}, "Si₃N₄": {"cell": "1.16 nm², 105 atoms before the gas, 1×1 k-points and 510 eV", "doubts": ["Some of these results are doubtful; see the notes after them."], "whole_molecule": {"held_by": "1 bond between its Mo and the face's N and 2 hydrogen bonds between its Cl and the face's H", "shortest_distances_Å": {"its Mo to the face's N": 1.88, "its Cl to the face's H": 2.08}, "its_most_stretched_bond": "Mo–Cl, by 10%", "bader_charge_of_the_bound_molecule_e": -0.68, "binding_energy_eV": {"r²SCAN+rVV10": -2.49, "rev-vdW-DF2": -2.27, "optB88-vdW": -2.47, "HSE06-D3(BJ)": -2.83, "spread": "0.56 eV (22%)"}, "vibrations": "calculated", "desorption": {"log10_prefactor_per_second_at_400_C": 18.3, "log10_rate_constant_per_second": {"r²SCAN+rVV10": [-4.3, 0.8, 3.9], "rev-vdW-DF2": [-2.2, 2.4, 5.2], "optB88-vdW": [-4.1, 0.9, 4.1], "HSE06-D3(BJ)": [-7.5, -1.8, 1.9], "spread": [5.3, 4.2, 3.3]}}}, "fastest_reaction_by_r²SCAN+rVV10_at_400_C": {"equation": "N–H* + MoCl₅ → N–MoCl₄* + HCl", "sort": "exchange of its Cl with the face's N–H", "lengths_at_its_top_Å": {"N–H, parting": 3.25, "Mo–Cl, parting": 3.53, "Mo–N, forming": 1.92}, "vibrations": "calculated", "log10_prefactor_per_second_at_400_C": 12.4, "notes_on_the_results": {"doubts": ["At its path's end the HCl has given its proton to another atom, so its desorption energy includes its forming again."]}}, "other_reactions": [{"equation": "MoCl₅ → MoCl₅*, with new covalent bonds", "r²SCAN+rVV10": {"reaction_energy_eV": -1.59}, "notes_on_the_results": {"doubts": ["At 400 °C its product mostly falls back."]}}], "notes_on_the_results": {"doubts": ["One of the face's protons moved to, or well towards, another atom under the bound molecule. The binding includes that, and no barrier to it was searched for."]}}}, "inhibitor_on_the_clean_surfaces": {"Mo(110)": {"cell": "1.12 nm², 64 atoms before the gas, 3×3 k-points and 540 eV", "whole_molecule": {"held_by": "1 bond between its O and the face's Mo and 12 bonds between its C and the face's Mo", "shortest_distances_Å": {"its O to the face's Mo": 1.98, "its C to the face's Mo": 2.17}, "its_most_stretched_bond": "O–C, by 12%", "bader_charge_of_the_bound_molecule_e": -1.69, "binding_energy_eV": {"r²SCAN+rVV10": -4.69, "rev-vdW-DF2": -4.22, "optB88-vdW": -3.94, "spread": "0.75 eV (16%)"}, "vibrations": "calculated", "desorption": {"log10_prefactor_per_second_at_400_C": 19.3, "log10_rate_constant_per_second": {"r²SCAN+rVV10": [-25.9, -15.8, -9.4], "rev-vdW-DF2": [-21.3, -12.2, -6.5], "optB88-vdW": [-18.7, -10.2, -4.8], "spread": [7.2, 5.6, 4.6]}}}, "fastest_reaction_by_r²SCAN+rVV10_at_400_C": {"equation": "benzaldehyde → C₇H₅O* + H*, by C–H scission", "doubts": ["Some of these results are doubtful; see the notes after them."], "sort": "scission of one of its C–H bonds", "lengths_at_its_top_Å": {"C–H, parting": 1.69}, "bader_charge_of_the_gas's_atoms_at_its_end_e": -2.41, "barrier_eV": {"r²SCAN+rVV10": 0.72, "rev-vdW-DF2": 0.66, "optB88-vdW": 0.7, "spread": "0.06 eV (8%)"}, "top_eV": {"r²SCAN+rVV10": -3.97, "rev-vdW-DF2": -3.55, "optB88-vdW": -3.24, "spread": "0.73 eV (18%)"}, "reaction_energy_eV": {"r²SCAN+rVV10": -4.93, "rev-vdW-DF2": -4.43, "optB88-vdW": -4.14, "spread": "0.79 eV (16%)"}, "vibrations": "calculated", "log10_prefactor_per_second_at_400_C": 13.1, "notes_on_the_results": {"doubts": ["By r²SCAN+rVV10 at 400 °C its H could return within a second, so its rate holds only if that H is carried off.", "Its reaction energy is that of a lower form of the product, to which no way was calculated."]}}, "log10_rate_of_the_fastest_reaction_per_site_per_second": {"r²SCAN+rVV10": [5.3, 5.3, 5.3], "rev-vdW-DF2": [5.3, 5.3, 5.3], "optB88-vdW": [5.3, 5.3, 5.3], "spread": [0.0, 0.0, 0.0]}}, "Si₃N₄": {"cell": "1.16 nm², 105 atoms before the gas, 1×1 k-points and 540 eV", "whole_molecule": {"held_by": "1 hydrogen bond between its O and the face's H", "shortest_distances_Å": {"its O to the face's H": 2.09}, "bader_charge_of_the_bound_molecule_e": -0.05, "binding_energy_eV": {"r²SCAN+rVV10": -0.83, "rev-vdW-DF2": -0.73, "optB88-vdW": -0.89, "HSE06-D3(BJ)": -0.89, "ωB97M-V": -0.85, "spread": "0.16 eV (19%)"}, "vibrations": "calculated", "desorption": {"log10_prefactor_per_second_at_400_C": 16.9, "log10_rate_constant_per_second": {"r²SCAN+rVV10": [10.3, 11.8, 12.7], "rev-vdW-DF2": [11.3, 12.6, "at once"], "optB88-vdW": [9.8, 11.4, 12.4], "HSE06-D3(BJ)": [9.8, 11.4, 12.4], "ωB97M-V": [10.2, 11.7, 12.6], "spread": [1.2, null]}}}, "fastest_reaction_by_r²SCAN+rVV10_at_400_C": {"equation": "benzaldehyde → C₇H₆O*, with new covalent bonds", "doubts": ["Some of these results are doubtful; see the notes after them."], "sort": "a reaction in which the face's Si–N bond parts", "lengths_at_its_top_Å": {"Si–N, parting": 1.84, "O–Si, forming": 2.38, "C–N, forming": 1.65}, "bader_charge_of_the_gas's_atoms_at_its_end_e": -0.48, "barrier_eV": {"r²SCAN+rVV10": 1.16, "rev-vdW-DF2": 1.11, "optB88-vdW": 1.23, "HSE06-D3(BJ)": 1.21, "ωB97M-V": 1.21, "spread": "0.12 eV (10%)"}, "top_eV": {"r²SCAN+rVV10": 0.33, "rev-vdW-DF2": 0.38, "optB88-vdW": 0.34, "HSE06-D3(BJ)": 0.32, "ωB97M-V": 0.36, "spread": "0.06 eV (18%)"}, "reaction_energy_eV": {"r²SCAN+rVV10": -1.45, "rev-vdW-DF2": -1.25, "optB88-vdW": -1.35, "HSE06-D3(BJ)": -1.54, "ωB97M-V": -1.54, "spread": "0.29 eV (20%)"}, "vibrations": "calculated", "log10_prefactor_per_second_at_400_C": 11.0, "notes_on_the_results": {"doubts": ["By r²SCAN+rVV10 at 400 °C its product mostly falls back, so its rate rests on the assumed further step, and would be higher if that is quicker.", "Its reaction energy is that of a lower form of the product, to which no way was calculated."]}}, "log10_rate_of_the_fastest_reaction_per_site_per_second": {"r²SCAN+rVV10": [-5.1, -5.2, -6.9], "rev-vdW-DF2": [-5.7, -6.7, -7.4], "optB88-vdW": [-5.2, -5.9, -6.9], "HSE06-D3(BJ)": [-3.8, -4.7, -6.4], "ωB97M-V": [-5.3, -4.7, -6.3], "spread": [1.9, 2.0, 1.1]}, "other_reactions": [{"equation": "N–H* + benzaldehyde → N–(benzaldehyde·H)*", "r²SCAN+rVV10": {"reaction_energy_eV": -1.02}, "notes_on_the_results": {"doubts": ["At 400 °C its product mostly falls back."]}}, {"equation": "NH₂* + benzaldehyde → N=C₇H₆* + H₂O", "doubts": ["Some of these results are doubtful; see the notes after them."], "r²SCAN+rVV10": {"top_eV": 0.79, "reaction_energy_with_the_by_product_in_the_gas_eV": -0.1}, "notes_on_the_results": {"doubts": ["Its saddle is very loose, or another motion's."]}}]}}, "inhibitor_layers": {"Mo(110)": {"form": "a layer of C₇H₅O from benzaldehyde, held by O–Mo and C–Mo bonds (benzaldehyde → C₇H₅O* + ½ H₂)", "molecules_in_the_cell": 3, "molecules_per_nm2": 2.0, "height_Å": 2.9, "bonds_to_the_face": {"O–Mo": {"for_each_molecule": 1.7, "mean_Å": 2.14}, "C–Mo": {"for_each_molecule": 12.0, "mean_Å": 2.42}}, "share_of_the_face_hidden_from_above": 0.8, "widest_opening_from_above_Å": 2.3, "widest_opening_with_one_missing_Å": 6.7, "energy_of_adding_the_first_eV": {"r²SCAN+rVV10": -4.05, "rev-vdW-DF2": -3.75, "optB88-vdW": -3.48, "spread": "0.57 eV (14%)"}, "loss_by_H₂": {"equation": "C₇H₅O* + H₂ → benzaldehyde + H*", "doubts": ["Some of these results are doubtful; see the notes after them."], "top_eV": {"r²SCAN+rVV10": -0.08, "rev-vdW-DF2": -0.02, "optB88-vdW": -0.02, "spread": "0.06 eV"}, "note": "In r²SCAN+rVV10 its top is crossed far faster than this, and the rate is set by the escape of what leaves.", "reaction_energy_with_the_by_product_adsorbed_eV": {"r²SCAN+rVV10": -1.15, "rev-vdW-DF2": -0.95, "optB88-vdW": -0.88, "spread": "0.27 eV (23%)"}, "reaction_energy_with_the_by_product_in_the_gas_eV": {"r²SCAN+rVV10": 2.92, "rev-vdW-DF2": 2.67, "optB88-vdW": 2.51, "spread": "0.41 eV (14%)"}, "vibrations": "calculated", "log10_rate_per_molecule_per_second": {"r²SCAN+rVV10": [-20.7, -12.8, -8.8], "rev-vdW-DF2": [-17.0, -10.9, -7.2], "optB88-vdW": [-15.4, -9.7, -6.2], "spread": [5.3, 3.1, 2.6]}, "notes_on_the_results": {"doubts": ["One of its bonds parts where no saddle was located, so its saddle is that of another stage.", "Its saddle is very loose, or another motion's."]}}}, "Si₃N₄": {"form": "a layer of C₇H₇O from benzaldehyde, held by C–N bonds, in place of some of the face's H (benzaldehyde + H* → C₇H₇O*)", "molecules_in_the_cell": 5, "molecules_per_nm2": 4.3, "height_Å": 5.8, "bonds_to_the_face": {"C–N": {"for_each_molecule": 1.0, "mean_Å": 1.44}}, "hydrogen_bonds": {"the face's N–H to its O": {"for_each_molecule": 0.4, "mean_Å": 2.0}, "its O–H to the face's N": {"for_each_molecule": 0.4, "mean_Å": 1.89}}, "share_of_the_face_hidden_from_above": 0.97, "widest_opening_from_above_Å": 1.0, "widest_opening_with_one_missing_Å": 2.8, "energy_of_adding_the_first_eV": {"r²SCAN+rVV10": -1.0, "rev-vdW-DF2": -0.89, "optB88-vdW": -0.98, "HSE06-D3(BJ)": -1.19, "ωB97M-V": -1.1, "spread": "0.30 eV (30%)"}, "notes_on_the_results": {"doubts": ["By r²SCAN+rVV10 this form wouldn't be taken up in 100 s at 100 Pa and then stay for a second, between 100 and 300 °C, so the layer may not form."]}}}, "precursor_on_a_full_layer": {"Mo(110)": {"cell": "1.54 nm², with 127 atoms in the slab and its layer, 2×2 k-points and a cutoff of 540 eV", "not_searched": ["No further reaction was searched, since in the learned potential the precursor reacts freely with the face itself."], "whole_molecule": {"held_by": "bonding of its Cl to the face's Mo", "shortest_distances_Å": {"its Cl to the face's Mo": 2.47}, "height_of_its_Mo_above_the_undisturbed_layer's_highest_heavy_atom_Å": 2.0, "bader_charge_of_the_bound_molecule_e": -1.25, "binding_energy_eV": {"r²SCAN+rVV10": -3.01, "rev-vdW-DF2": -2.28, "optB88-vdW": -2.43, "spread": "0.73 eV (24%)"}, "vibrations": "estimated", "desorption": {"log10_prefactor_per_second_at_400_C": 18.1, "log10_rate_constant_per_second": {"r²SCAN+rVV10": [-9.7, -3.4, 0.4], "rev-vdW-DF2": [-2.6, 2.0, 4.9], "optB88-vdW": [-4.1, 0.9, 4.0], "spread": [7.1, 5.4, 4.5]}}}, "fastest_reaction_by_r²SCAN+rVV10_at_400_C": {"equation": "MoCl₅ → MoCl₄* + Cl*", "doubts": ["Some of these results are doubtful; see the notes after them."], "sort": "scission of its Mo–Cl bond", "reaction_energy_eV": {"r²SCAN+rVV10": -5.48, "rev-vdW-DF2": -4.94, "optB88-vdW": -4.72, "spread": "0.76 eV (14%)"}, "vibrations": "from the clean face and estimated", "notes_on_the_results": {"doubts": ["No barrier was found on the path to its product, so its rate is an upper limit.", "That nothing hinders its way from the gas is the learned potential's finding alone.", "The search moved inhibitors by up to 2.6 Å across the face, and the energies include that. No barrier to those moves was calculated, so the layer may block more than this shows.", "Other bonds changed too, or an inhibitor was pushed up, and the energies include that."]}}, "log10_rate_of_the_fastest_reaction_per_site_per_second": {"r²SCAN+rVV10": [4.1, 4.1, 4.0], "rev-vdW-DF2": [4.1, 4.1, 4.0], "optB88-vdW": [4.1, 4.1, 4.0], "spread": [0.0, 0.0, 0.0]}, "other_reactions": [{"equation": "MoCl₅ → its products* (Mo–Cl parted)", "doubts": ["Some of these results are doubtful; see the notes after them."], "r²SCAN+rVV10": {"reaction_energy_eV": -3.66}, "notes_on_the_results": {"doubts": ["No barrier was found.", "That nothing hinders its way from the gas is the learned potential's finding alone."]}}]}, "Si₃N₄": "It wasn't calculated, since this layer isn't shown to stay at any of these temperatures, by any of the methods."}, "precursor_on_a_layer_with_one_molecule_missing": {"Mo(110)": {"cell": "1.54 nm², with 114 atoms in the slab and its layer, 2×2 k-points and a cutoff of 540 eV", "not_searched": ["No further reaction was searched, since in the learned potential the precursor reacts freely with the face itself."], "whole_molecule": "No adsorbed state in which it stays whole is given.", "fastest_reaction_by_r²SCAN+rVV10_at_400_C": {"equation": "MoCl₅ → MoCl₄* + Cl*", "doubts": ["Some of these results are doubtful; see the notes after them."], "sort": "scission of its Mo–Cl bond", "reaction_energy_eV": {"r²SCAN+rVV10": -7.38, "rev-vdW-DF2": -6.79, "optB88-vdW": -6.65, "spread": "0.73 eV (10%)"}, "vibrations": "from the clean face", "notes_on_the_results": {"doubts": ["No barrier was found on the path to its product, so its rate is an upper limit.", "That nothing hinders its way from the gas is the learned potential's finding alone.", "Other bonds changed too, or an inhibitor was pushed up, and the energies include that."]}}, "log10_rate_of_the_fastest_reaction_per_site_per_second": {"r²SCAN+rVV10": [4.1, 4.1, 4.0], "rev-vdW-DF2": [4.1, 4.1, 4.0], "optB88-vdW": [4.1, 4.1, 4.0], "spread": [0.0, 0.0, 0.0]}, "other_reactions": [{"equation": "MoCl₅ → its products* (Mo–Cl parted)", "doubts": ["Some of these results are doubtful; see the notes after them."], "r²SCAN+rVV10": {"reaction_energy_eV": -7.38}, "notes_on_the_results": {"doubts": ["No barrier was found.", "That nothing hinders its way from the gas is the learned potential's finding alone."]}}], "notes_on_the_results": {"doubts": ["No sound bound state of the whole precursor was found, but a pose reacted as DFT relaxed it."]}}, "Si₃N₄": "It wasn't calculated, since this layer isn't shown to stay at any of these temperatures, by any of the methods."}, "comparison": {"about": "These are calculated steps on ideal slabs, and no forecast of whether or where a film grows, even where the methods agree. A rule that we built on such steps called 22 of 50 published cases of selective deposition rightly (44%), where always saying “no selectivity” gets 25. What follows comes from the same states as the rates above. The precursor's uptake is how often an empty site gains it for at least a second. Where the bound molecule stays that long, every collision is assumed to count, less any that a calculated saddle before that state turns back. Otherwise it's the collisions times the chance of its likeliest reaction that leaves its central atom there. It has a range where a product can fall back or carry that atom off, or where the whole molecule, if it ignored its neighbours, would fill most sites but leaves within a second, as the further step that uses that state up takes a second or no time. Where r²SCAN+rVV10 has a by-product leave within that second, its calculated exit is the further step, and gives no range. By our own criterion the inhibitor stays where a lone molecule takes the layer's form within 100 s at 100 Pa, and then can't return to the gas within a second. A form that loses an H to a metal, or an acidic one to a bare metallic nitride's N or a metal's adsorbed O (whose hop to the metal is assumed), stays instead unless it's over 0.2 eV uphill in free energy, with that H adsorbed or gone as H₂ at 0.1 Pa, and always where we lack the H's energy. The layer is then taken to be complete, unless heat removes one of its molecules, or takes one over the top of a scission on a metal (other than a β hydrogen's), within a second, which may only thin it, and the precursor then has no rate. Nor has it where a form that wouldn't last crosses such a top, or loses one of two fragments other than H, sooner than it returns to the gas. Otherwise, where no form stays the surface is taken to be clean, though a few molecules may still break there, and where only another form does, whose layer wasn't calculated, the precursor has no rate. A layer is full by our own cut-off on what a further molecule gains, and a missing molecule's site is as it was before the inhibitor came. Further bonds, cross-links and reactions of a molecule's leftover ligands are left out, and only a few sorts of loss were searched. A form that has given off a by-product is assumed not to return, though on a hydroxylated oxide it might, by taking a neighbouring OH's proton.", "the_inhibitor's_fate": {"Mo(110)": {"note": "These leave out its decomposition, which has no calculated rate.", "r²SCAN+rVV10": ["stays unless it decomposes", "stays unless it decomposes", "stays unless it decomposes"], "rev-vdW-DF2": ["stays unless it decomposes", "stays unless it decomposes", "stays unless it decomposes"], "optB88-vdW": ["stays unless it decomposes", "stays unless it decomposes", "stays unless it decomposes"]}, "Si₃N₄": {"r²SCAN+rVV10": ["doesn't stay", "doesn't stay", "doesn't stay"], "rev-vdW-DF2": ["doesn't stay", "doesn't stay", "doesn't stay"], "optB88-vdW": ["doesn't stay", "doesn't stay", "doesn't stay"], "HSE06-D3(BJ)": ["doesn't stay", "doesn't stay", "doesn't stay"], "ωB97M-V": ["reacts too slowly to stay", "doesn't stay", "doesn't stay"]}}, "log10_of_the_precursor's_uptake_on_Mo(110)_over_that_on_Si₃N₄": {"without the inhibitor": {"r²SCAN+rVV10": [0.0, 0.1, 0.5], "rev-vdW-DF2": [0.0, 0.5, "0.4 to 1.4"], "optB88-vdW": [0.0, 0.0]}}, "at_400_C": {"the inhibitor": "By r²SCAN+rVV10, on Mo(110) the inhibitor stays unless it decomposes, and on Si₃N₄ it doesn't stay. On Mo(110) one more molecule would still lower the free energy, by about 1.0 eV, so a real layer is probably denser, and may block better. On Mo(110) no rate is given for the layer's loss by heat. The film's own surface is like Mo(110), so in this model further doses of the inhibitor would fare on the film as they do there.", "without the inhibitor": "By r²SCAN+rVV10, on Mo(110) the precursor binds by 6.8 eV and stays, and is assumed to be taken up at every collision, which is an upper limit, as any barrier on its way in is left out. On Si₃N₄ the precursor is taken up by reacting (N–H* + MoCl₅ → N–MoCl₄* + HCl), at about 10^4 s⁻¹. On Si₃N₄ that uptake is an empty site's, but most sites hold the whole molecule, and so react at about 10^2 s⁻¹. Its calculated uptake is within tenfold on the two by all 3 methods. It's over 1 s⁻¹ on both by all 3 methods."}}, "run_times": {"about": "Measured hours of all the calculations that this pair draws on, most of which other records share. A card is a GPU.", "programs": ["dft", "dft", "PET-MAD-S 1.6.0", "simple-dftd3 1.7"], "r²SCAN+rVV10": {"core_hours": 1060.54, "card_hours": 0.15}, "rev-vdW-DF2": {"core_hours": 105.73}, "optB88-vdW": {"core_hours": 85.3}, "HSE06-D3(BJ)": {"core_hours": 6.22, "card_hours": 0.12}, "ωB97M-V": {"core_hours": 15.18, "card_hours": 0.12}, "searches, and other runs": {"core_hours": 301.71, "card_hours": 0.23}}}